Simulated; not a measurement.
{"formula": "Ti2N", "space_group": "P-3m1", "property": "a calculation that gave no result", "of": {"calculation": "magnetocrystalline anisotropy", "settings": {"functional": "r2SCAN", "self-consistent": false}}, "method": {"name": "magnetocrystalline anisotropy, for the crystal as relaxed in r²SCAN", "program": "dft"}, "caution": "The crystal's structure or ground state is in some doubt; see the notes after the results.", "structure": {"cell": {"a": 2.989, "c": 4.78}, "sites": [["Ti", "2d", "1/3", "2/3", 0.2461], ["N", "1a", 0, 0, 0]], "relaxed_in": "r²SCAN", "starting_structure": "a calculated one from the Alexandria database"}, "ground_state": {"method": "r²SCAN", "program": "dft", "energy_above_hull_meV_per_atom": 31, "magnetic_order": "ferromagnetic", "kind_of_order_is_decided_in_this_method": false}, "notes_on_the_results": {"notes": ["The anisotropy is not settled, since the spins' response to spin–orbit coupling could not be solved.", "The remaining notes are on the crystal's structure and ground state.", "The crystal lies 31 meV per atom above another structure of this formula, a measured one (COD 1100031) in space group P4_2/mnm.", "The magnetic order is undecided, since the lowest states are too close to rank with confidence. DFT often gives a metal weak moments that the real one lacks, so this one's may not be real."]}, "run_times": {"this_calculation": ["r²SCAN single point with force-theorem magnetic anisotropy, stopped by an error (3 atoms, 1,176 k-points, spin-polarised): 9 s on 16 vCPUs (AMD EPYC)."]}}